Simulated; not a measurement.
{"film": "amorphous In–Ga–Zn oxide (In:Ga:Zn = 5:1:6)", "defect": "an oxygen vacancy", "series": "Oxygen vacancies in amorphous In–Ga–Zn oxide (In:Ga:Zn = 5:1:6), from site to site", "method": "Plane-wave PAW DFT in our DFT code, at the one k-point (¼, ¼, ¼) and at the film's own fixed lattice. r²SCAN found the structures, with the middle of a smooth cutoff at 330 eV in the searches and then at 540 eV. HSE06, DD-PBE0 and HISS are single points at those structures, at 510 eV. DD-PBE0 has 1/ε∞ = 0.256 of exact exchange, by the film's calculated ε∞, and HISS is a double range-separated hybrid. An even number of electrons was relaxed without spin, and then tested for a lower magnetic state in r²SCAN, but in the hybrids only at saddles with a narrow gap. \"HSE06, relaxed\" is no single point, but has each structure converged again in HSE06. At each charge DFT relaxed starting structures about the site, and for a full shell that stayed there a learned potential proposed more. The lowest form at the site was taken, which needn't be the lowest in the cell. Where hops were searched, it then settled, step by step, into any lower minimum that it reaches with its electrons kept, either over less than 0.2 eV or, if that minimum is no hop away, by a way no higher than its lowest hop. Values are for the settled form unless they say otherwise. A vacancy lies at that O site of the perfect film which is left over when all O are matched to those by the least movement, so it can move while trapped electrons stay on some of the same metals. An ionised one often settles at another site, and its main level then includes that move. Annealing, which wasn't done, would let an ionised one find lower sites and the glass close up further about it, and so raise its levels. A formation energy has the Fermi level at the conduction edge, counts O from ½O₂ and H from ½H₂ at rest, and has Kumagai and Oba's correction for a charge's images. A level (q/q′) is the Fermi level at which those charges tie. Levels are counted from the same method's conduction edge in the perfect cell, with its atoms at rest, so a negative one is in the gap and a positive one in the band. That edge is at Γ, from a 2×2×2 mesh. Electrons that spread over more than a quarter of the atoms are the band's, and give no value. Atoms' shares and charges, lengths and harmonic wavenumbers are r²SCAN's. A free energy adds the ideal gas and three modes for each atom that comes or goes, and no other change in the film's vibrations or edges. To see whether the glass itself had relaxed, each full shell's form was undone, with any missing O put back in the best of up to 25 holes. A form one hop away wasn't, and may include such a gain. It's the end of one of the lowest few hops, and others may end lower. In, Ga and Zn count as bonded to O within 2.65, 2.35 and 2.5 Å, and to H within 2.45, 2.2 and 2.25. A bond to O is broken or made if it passes that by 0.15 Å on both sides. Coordinates are in Å from the O, the vacant site, the H or the middle of two H.", "film's_making": "The film is modelled by 7 cubic, periodic and stoichiometric cells of 162 atoms, with no surface and no hydrogen of their own. A learned potential cooled each from a melt, at 10 K/ps from 1,900 to 700 K, at no pressure. 1 more of this film's cells was dropped for beginning to crystallise. r²SCAN relaxed the cells to zero pressure, though a cube keeps a shear stress of about 1 GPa, and aged them: it put a vacancy (neutral, and +2) or a proton at each O, or a hydride beside each metal atom, relaxed, undid that and relaxed again, and kept any form that was over 0.04 eV lower with no O–O or metal–metal bond. A wider search can still find lower ones. A sputtered or ALD film isn't made so, and its structure may differ.", "known_errors": "At 34 sites r²SCAN's search was repeated with twice the effort and another seed. Of their 60 forms, 49 kept their energy within 0.05 eV. Seven came out lower, by up to 0.4 eV (about 30% of r²SCAN's gap), and four higher, by up to 0.75. Forms in five compositions were relaxed again in cells eight times as large, in r²SCAN at the lower cutoff and with no new search. Some bare vacancies then gave their electrons to the band, and fell by 0.4 to 1.5 eV (30% of r²SCAN's gap or more), so the small cell can hold forms that a film wouldn't. They were all three neutral ones whose filled level lay within 0.3 eV of the conduction edge, three of 13 from there to 0.7, and seven of nine at +1 within 0.6, but none of 13 deeper forms. With electrons kept at the defect, 39 levels moved by 0.05 eV (root mean square; 4% of that gap), and 81 formation energies by 0.06, but 20 others, in which more than five atoms move over 0.5 Å, by 0.18 (15%). At the same structures, 16 r²SCAN levels differed in VASP by 0.04 eV, and 40 formation energies by 0.07 (root mean squares; 3 and 5% of the gap). From each method's conduction edge, 29 levels lay on average 0.57 eV higher in r²SCAN than in the RPA with G₀W₀'s edge, and 0.40 higher in HSE06 (19 and 14% of G₀W₀'s gap). DD-PBE0's and HISS's differed from the RPA's by 2 and 5% of it (root mean squares), though their gaps are 17% wider. Where the ionised vacancy barely stays at its site, how far it settles depends on the search. ", "lab_check": "We found no measured thermodynamic level or formation energy of this defect in an amorphous film, so those and their trends with composition are unchecked. In crystalline ZnO, each method makes the vacancy deep, with no stable +1 charge, as is observed. Its filled level's depth there was 32% (1.0 eV) less than its absorption peak's energy in HSE06, which misses our bar of 0.8 eV, and 9 to 11% less in DD-PBE0 and HISS. With no bar set, 53 neutral vacancies' filled levels in amorphous InGaZnO₄ were compared with the mean optical depths of states in two sorts of transistor, which were put down to vacancies only by comparison with DFT. On average HSE06's were 17 and 31% too shallow, DD-PBE0's 36 and 13% too deep, and HISS's within 15%. HSE06's gap of amorphous InGaZnO₄ is 21% under measured ones, and DD-PBE0's and HISS's are 8 to 9% over.", "cell": {"atoms": "In30 Ga6 Zn36 O90", "side_Å": 12.73, "film's_density_g/cm³": 6.14}, "site": "cell 7, site 101 (In2Zn2), an O that was chosen at random, apart from its cell's others", "that_O_in_the_perfect_film": {"its_metals_(and_how_many_O_each_has)": "In at 2.03 Å (5 O), Zn at 2.05 Å (5 O), In at 2.09 Å (5 O), Zn at 2.44 Å (6 O)", "Bader_charge_e": -1.28, "electron's_potential_energy_over_the_mean_at_O_eV": 0.3, "atoms_within_3.5_Å_xyz": "O 0.00 0.00 0.00; In -1.82 -0.57 0.70; Zn 0.69 1.88 -0.45; In 0.16 -0.56 -2.01; Zn 0.59 -2.21 0.85; O 1.82 0.78 -1.73; O 0.28 -2.55 -1.22; Zn 2.84 -0.19 -0.34; O 0.76 -0.94 2.63; O -1.39 -2.59 0.85; O 0.84 2.64 1.34; O -0.99 2.83 -0.78; O -2.36 -1.51 -1.57; O -1.51 0.77 -2.74; O 2.56 -1.99 0.59; Zn -2.49 1.74 -1.33; In 1.32 1.25 2.83; O -3.38 0.60 0.10; O 3.04 0.67 1.46; O -2.23 -0.22 2.66"}, "cell's_gap_eV": {"r²SCAN": 1.12, "HSE06": 2.21, "DD-PBE0": 2.95, "HISS": 3.11, "HSE06, relaxed": 2.25}, "calculated_static_permittivity_in_the_correction": 13.6, "charges": [{"charge": "+2", "starting_structures": "30, of which 7 went to another place or bonding", "film's_change": {"furthest_move": "In by 1.42 Å", "move_over_0.5_Å": "2 In, 4 O and 1 Zn", "bonds_broken": "2 In–O and 2 Zn–O", "bonds_made": "4 In–O and 1 Zn–O"}, "atoms_within_3.5_Å_xyz": "In -0.07 -0.48 -2.12; O 1.60 0.71 -1.57; Zn 0.86 2.22 -0.59; Zn 0.51 -2.21 0.98; O 0.35 -2.27 -1.08; O 0.80 -0.85 2.45; Zn 2.84 -0.27 -0.38; O -1.50 -2.60 0.80; O 0.94 2.66 1.31; O -0.91 2.92 -0.73; Zn -2.36 1.77 -1.18; O -2.17 -1.45 -1.82; O -1.45 1.00 -2.70; O 2.59 -2.00 0.59; O -3.29 0.51 0.08; In -2.99 -1.23 1.14; In 1.46 1.33 2.81; O 3.08 0.68 1.39", "formation_energy_eV": {"r²SCAN": 2.62, "HSE06": 2.71, "DD-PBE0": 3.38, "HISS": 3.59, "HSE06, relaxed": 2.75}, "of_which_the_images'_correction_in_r²SCAN_eV": 0.36, "a_lower_form_one_hop_away": {"hop": "the vacancy moves", "barrier_in_r²SCAN_eV": 0.37, "formation_energy_eV": {"r²SCAN": 1.86, "HSE06": 1.99, "DD-PBE0": 2.67, "HISS": 3.02, "HSE06, relaxed": 2.03}, "notes": ["This site's list of hops leaves it out, as its search keeps only one for each place and each highest saddle.", "As an exception, this one was undone too, in r²SCAN at the lower cutoff, which showed no gain of the film's own of over 0.05 eV."]}}, {"charge": "+1", "starting_structures": "2, of which 1 gave electrons to the conduction band", "trapped_electrons": {"of_the_highest_filled_level": "In with 4 O has 23% (and gains 0.43 e), In with 5 O has 9% (and gains 0.15 e)", "closest_of_those_metals": "In–In at 3.16 Å, against 3.36 in the perfect film"}, "film's_change": {"furthest_move": "In by 0.57 Å", "move_over_0.5_Å": "1 In", "bonds_made": "1 In–O"}, "trapped_electrons'_Kohn–Sham_level_eV": {"r²SCAN": -0.52, "HSE06": -1.08, "DD-PBE0": -1.78, "HISS": -1.66, "HSE06, relaxed": -1.06}, "formation_energy_eV": {"r²SCAN": 2.76, "HSE06": 2.79, "DD-PBE0": 3.15, "HISS": 3.57, "HSE06, relaxed": 2.81}, "of_which_the_images'_correction_in_r²SCAN_eV": 0.11}, {"charge": "0", "starting_structures": "36, of which 9 gave electrons to the conduction band", "trapped_electrons": {"of_the_highest_filled_level": "In with 3 O has 22% (and gains 0.70 e), In with 5 O has 11% (and gains 0.31 e)", "closest_of_those_metals": "In–In at 2.89 Å, against 3.36 in the perfect film"}, "film's_change": {"furthest_move": "In by 0.58 Å", "move_over_0.5_Å": "1 In"}, "atoms_within_3.5_Å_xyz": "In -1.31 -0.29 0.79; In -0.12 -0.52 -1.83; Zn 0.76 2.14 -0.58; O 1.67 0.74 -1.62; O 0.67 -0.80 2.50; Zn 0.57 -2.53 0.82; O 0.26 -2.57 -1.20; Zn 2.83 -0.24 -0.36; O -1.41 -2.47 0.85; O 0.81 2.63 1.31; O -1.01 2.86 -0.79; O -3.22 0.59 0.20; O -1.60 0.82 -2.75; O 2.51 -2.04 0.59; O -2.35 -1.55 -1.72; Zn -2.52 1.73 -1.30; In 1.32 1.30 2.84; O 3.02 0.66 1.43; O -2.16 -0.18 2.65", "trapped_electrons'_Kohn–Sham_level_eV": {"r²SCAN": -0.32, "HSE06": -0.85, "DD-PBE0": -1.54, "HISS": -1.32, "HSE06, relaxed": -0.96}, "formation_energy_eV": {"r²SCAN": 2.67, "HSE06": 2.42, "DD-PBE0": 2.45, "HISS": 2.86, "HSE06, relaxed": 2.42}}], "level_(+2/0)_from_the_conduction_edge_eV": {"r²SCAN": 0.03, "HSE06": -0.15, "DD-PBE0": -0.47, "HISS": -0.37, "HSE06, relaxed": -0.16}, "that_level_with_the_lower_forms_one_hop_away_eV": {"r²SCAN": 0.4, "HSE06": 0.21, "DD-PBE0": -0.11, "HISS": -0.08, "HSE06, relaxed": 0.2}, "stable_charge_at_the_conduction_edge,_before_any_hop": {"r²SCAN": "+2", "HSE06": "0", "DD-PBE0": "0", "HISS": "0", "HSE06, relaxed": "0"}, "those_methods_agree_on_it": false, "levels_with_every_charge_at_the_chosen_site_eV": {"(+2/+1)": {"r²SCAN": 0.15, "HSE06": 0.08, "DD-PBE0": -0.24, "HISS": -0.02, "HSE06, relaxed": 0.07}, "(+1/0)": {"r²SCAN": -0.1, "HSE06": -0.37, "DD-PBE0": -0.7, "HISS": -0.71, "HSE06, relaxed": -0.39}}, "correlation_energy_U_there,_the_second_electron's_level_less_the_first's_eV": {"r²SCAN": -0.24, "HSE06": -0.45, "DD-PBE0": -0.46, "HISS": -0.69, "HSE06, relaxed": -0.46}, "repeats": [{"method": "Exact exchange with RPA correlation in our DFT code, on r²SCAN's orbitals, with a screening cutoff of 200 eV and at the same k-point and structures. The program warns of so coarse a mesh, but in one InGaZnO₄ cell a 2×2×2 one moved a level and two barriers by under 0.01 eV (about 1% of a barrier). The gap and the edge are G₀W₀'s, on r²SCAN, with a 2×2×2 mesh and a screening cutoff of 100 eV, and the images' correction is r²SCAN's.", "cell's_gap_eV": 2.55, "level_(+2/0)_from_the_conduction_edge_eV": -0.48}], "notes": ["At charge +2, the film doesn't go back once the defect is undone, but in r²SCAN stays 0.20 eV over where it began.", "At charge +1, in r²SCAN, the highest filled level lies over the conduction edge or within 0.6 eV of it, so in a larger cell the band may take its electrons.", "In HSE06 and relaxed HSE06, the other charge is the stable one after that hop."], "note_on_the_runs": "A run of rough relaxations has up to four, with the time of all and the steps of the longest.", "run_times": ["rough r²SCAN relaxations of a search, in our DFT code, 29 runs (161 to 162 atoms): 50 to 549 s each on 8 vCPUs (AMD EPYC, Intel Xeon).", "relaxations with a learned potential, and not DFT, 2 runs (161 atoms): 6 to 8 s each on one shared H100.", "r²SCAN relaxation and single point, in our DFT code, 5 runs (161 to 162 atoms): 134 to 562 s each on 8 vCPUs (AMD EPYC).", "single points in HSE06, DD-PBE0, HISS, with the search for lower states, in our DFT code, 4 runs (161 to 162 atoms): 37 to 151 s each on one H200.", "HSE06 relaxation and single point, in our DFT code, 4 runs (161 to 162 atoms): 24 to 72 s each on one H200.", "the molecule O₂ in each method, in our DFT code (2 atoms): 66 s on one H200.", "r²SCAN force constants by finite differences, in our DFT code (162 atoms): 234 s on 8 vCPUs (AMD EPYC).", "single point with r²SCAN, then GW, in our DFT code (162 atoms): 39 s on one H200.", "single point with r²SCAN, then the RPA, in our DFT code, 2 runs (161 atoms): 80 to 85 s each on one H200.", "r²SCAN saddle search and single point, in our DFT code (161 atoms): 317 s on 8 vCPUs (Intel Xeon).", "single points in HSE06, DD-PBE0, HISS, with the search for lower states, in our DFT code (161 atoms): 70 s on one H100.", "HSE06 relaxation and single point, in our DFT code (161 atoms): 21 s on one H100.", "rough r²SCAN relaxations of a search, in our DFT code, 14 runs (162 atoms): 146 to 772 s each on 4 vCPUs (AMD EPYC, Intel Xeon).", "r²SCAN relaxation and single point, in our DFT code (162 atoms): 15 s on one H200.", "single points in r²SCAN, HSE06, DD-PBE0, HISS, with the search for lower states, in our DFT code (162 atoms): 116 s on one H200.", "single points in HSE06, with the search for lower states, in our DFT code (162 atoms): 35 s on one H200."]}